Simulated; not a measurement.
{"formula": "Y3Ga", "space_group": "Immm", "property": "optical response and colour of a metal", "method": {"name": "r²SCAN", "program": "dft", "known_error": "In our tests on 21 metals, its reflectance near 633 nm missed the measured one by 4 percentage points in the median, but by 19 to 28 in copper, TiN and AuAl₂, and in an earlier test by 38 in VN."}, "notes": ["The spectrum is that of independent particles, without local fields or spin–orbit coupling. The free electrons' damping isn't calculated, but taken as 0.1 eV. The transitions between bands are smeared by 0.1 eV, and their lifetimes, which would smooth peaks and dips, are left out.", "A reflectance is a flat surface's at normal incidence, and the colour is that of its mirror reflection in daylight. They and ε are means over polarisations. The film is free-standing and has that mean ε, and the sunlight is AM1.5G. The sphere is far smaller than the wavelength, and a value for a range is a mean over photon energy. The dip is the lowest clear local minimum from 390 to 750 nm, and its place is only rough.", "The lowest plasmon is taken as the first energy at which ε₁ rises through zero with an ε₂ under 2, or under 5 if that zero is sharp. The strongest peak of energy loss can lie far higher. Over 8 eV ε₁ often grazes zero, so the plasmon can be many eV wide, and another zero could have counted. Its energy hasn't been tested against measurement."], "structure": {"cell": {"a": 3.75, "b": 5.214, "c": 11.399}, "sites": [["Y", "2a", 0, 0, 0], ["Y", "4j", 0.5, 0, 0.2911], ["Ga", "2c", 0.5, 0.5, 0]], "relaxed_in": "r²SCAN", "starting_structure": "a calculated one from the Alexandria database"}, "values": {"unscreened_plasma_energy_of_free_electrons_eV": 3.09, "least_unscreened_plasma_energy_over_polarisations_eV": 2.64, "polarisation_of_plasmon_and_onset": "along a", "lowest_plasmon_eV": 12.95, "interband_onset_eV": null, "reflectance_percent": {"450 nm": 52, "550 nm": 54, "633 nm": 51, "650 nm": 51}, "permittivity_at_633_nm": {"ε1": 2.4, "ε2": 19}, "dip_in_reflectance": {"wavelength_nm": 690, "reflectance_percent": 50}, "interband_ε2": {"0.5 eV": 58, "0.75 eV": 44, "1 eV": 30, "1.25 eV": 21, "1.5 eV": 19, "2 eV": 19, "3 eV": 13, "5 eV": 6.6}, "colour_CIELAB": {"L*": 78, "a*": -2, "b*": 1, "C*": 3}, "sunlight_absorbed_by_an_opaque_piece_percent": 44, "daylight_through_a_10_nm_film_percent": 24, "width_of_hyperbolic_range_eV": 0.0, "absorption_of_a_small_sphere_in_water_um2_per_um3": {"400 to 700 nm": 17, "700 to 1350 nm": 6.6}, "mean_interband_ε2_from_800_to_2500_nm": 32}, "ground_state": {"method": "r²SCAN", "program": "dft", "energy_above_hull_meV_per_atom": 77, "magnetic_order": "none"}, "notes_on_the_results": {"notes": ["The free electrons' plasma energy is 3.09 eV (3.6 along a, 3.0 along b and 2.6 along c). The plasmon is given for light polarised along a, where the crystal conducts best. That polarisation's ε₁ first rises through zero at 1.33 eV, but with an ε₂ of 19 that is too damped to count as a plasmon. The lowest zero that is sharp, or has little loss, is the plasmon at 12.95 eV.", "Up to 8 eV, the mean ε₂ of the transitions between bands has a local peak of 62 at 0.4 eV. For light polarised along a, the ε₂ of the transitions between bands is already over 1 at 0.3 eV, the lowest energy that is looked at, so no onset is given. A clear window, in which it stays under 1 just above the plasmon, is looked for only where the plasmon lies under 5 eV.", "At 633 nm, by axis, ε is 0.10 + 21i along a, 7.6 + 20i along b and −0.62 + 16i along c. Depending on the polarisation, it reflects 54% along a, 49% along b and 51% along c, a contrast of 5 points.", "The absorption of a small sphere of it in water has no strong, clear peak between 0.5 and 5 eV, but rises to 76 μm² per μm³ by 5 eV. The sphere's plasmon needs ε₁ near −3.5 and a small ε₂.", "From 4.36 eV to 5.03 eV, ε₁ is negative for one polarisation and positive for another, and that is the widest of several such stretches. But to count as hyperbolic it has to be larger in size than ε₂ in both, and no such range is 0.05 eV wide. Within that stretch it comes nearest at 4.68 eV, where ε is −2.1 + 6.9i along a, −3.8 + 5.5i along b and 1.1 + 5.7i along c."]}, "run_times": {"this_property": ["r²SCAN single point with independent-particle optics (4 atoms, 540 k-points, 270-point k-mesh for the optics, 70 bands, k·p interpolation between the k-points): 32 s on 4 vCPUs (AMD EPYC)."]}}